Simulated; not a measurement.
{"formula": "Ba5PdSe4", "space_group": "I4/mmm", "property": "band gap", "method": {"name": "HSE06, without phonons or spin–orbit coupling, but for the values that name the coupling", "program": "dft", "known_error": "In our tests on nine compounds of Pd, Pt or Ir without moments, none an oxide, fluoride or chloride, HSE06 missed the measured gap by 0.3 eV on average, either way."}, "notes": ["Coordinates of k are in the reciprocal axes of the conventional cell."], "values": {"band_gap_eV": 0.72, "gap_type": "direct", "valence_top_at": "zone-boundary point k = (0.5, 0, 0.5)", "conduction_bottom_at": "zone-boundary point k = (0.5, 0, 0.5)", "least_direct_gap_eV": 0.72, "band_gap_with_spin_orbit_eV": 0.72}, "structure": {"cell": {"a": 4.653, "c": 32.87}, "sites": [["Ba", "2a", 0, 0, 0], ["Ba", "4e", 0, 0, 0.1998], ["Ba", "4e", 0, 0, 0.4013], ["Pd", "2b", 0, 0, 0.5], ["Se", "4e", 0, 0, 0.0997], ["Se", "4e", 0, 0, 0.3006]], "relaxed_in": "r²SCAN+rVV10", "starting_structure": "a calculated one from the Alexandria database"}, "ground_state": {"method": "r²SCAN+rVV10", "program": "dft", "energy_above_hull_meV_per_atom": 43, "band_gap_eV": 0.65, "magnetic_order": "none"}, "notes_on_the_results": {"notes": ["Spin–orbit coupling doesn't change the gap in r²SCAN on this structure, and so is taken not to change HSE06's."]}, "run_times": {"this_property": ["HSE06 single point with band energies (10 atoms, 49 k-points, bands at 1 k-point): 15 s on 16 vCPUs (AMD EPYC).", "HSE06 single point (10 atoms, 49 k-points): 13 s on 16 vCPUs (AMD EPYC).", "r²SCAN single point, 2 runs (10 atoms): 6 s (25 k-points) and 13 s (128 k-points) on 4 vCPUs (AMD EPYC).", "r²SCAN single point with band energies, 2 runs (10 atoms, 81 k-points): 13 s (bands at 17 k-points) and 18 s (bands at 54 k-points) on 4 vCPUs (AMD EPYC).", "r²SCAN+SOC single point with band energies (10 atoms, 49 k-points, with a search for the band edges over many further k-points): 36 s on 16 vCPUs (AMD EPYC).", "Together these used 20 vCPU-minutes.", "Of these, the runs added for a study of the band edges with spin–orbit coupling (methods run: r²SCAN, r²SCAN+SOC) used 13 vCPU-minutes.", "A calculation may also rest on runs that weren't added for it."]}}